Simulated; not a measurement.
{"formula": "PrZnPO", "space_group": "R-3m", "property": "Seebeck coefficient against doping and temperature", "of": {"carriers": "electrons"}, "method": {"name": "Boltzmann equation at a constant relaxation time, on HSE06's bands without spin–orbit coupling, as our own script fitted them to its levels and r²SCAN's", "program": "Our DFT code and BoltzTraP2 26.3.1", "known_error": "In our only tests with gaps over 1 eV in r²SCAN, on three oxides and TiCoSb, whose gaps reach 2.2 eV, it fell short of all 14 measured coefficients, typically by a third. Those tests were with spin–orbit coupling."}, "notes": ["BoltzTraP2 interpolated the bands from 242 k-points that symmetry leaves distinct, and misses further points near the edges by about 1 meV.", "Each mass is that of one parabolic band with as many electrons and the same conductivity or Seebeck coefficient.", "The values without an axis are for grains of all orientations side by side.", "While one sign of carrier conducts, the coefficient depends on how the relaxation time changes with energy, and not on its length. The second set of values has scattering in proportion to the density of states, which in doped crystals missed measurements by more, nearly always falling short, and sometimes had the wrong sign.", "The highest power factor is sought among the dopings of 10¹⁷ to 10²¹ per cm³ that give the coefficient the carriers' own sign, and leave the Fermi level within 0.5 eV of the gap.", "Doping only moves the Fermi level in the static crystal's bands, which is crude at 10²¹ per cm³. Phonon drag and polarons are left out, and whether the crystal can be so doped or so heated isn't calculated.", "The remaining notes are on the crystal's structure and ground state.", "Pr is calculated as trivalent, with its 4f electrons held in the core, so their moment and levels are left out. Its PAW file is pslibrary's, regenerated with an added f projector that was set by agreement with VASP.", "Pr's filled 4f level can really lie above the anions' bands, and narrow the gap greatly.", "The gap in r²SCAN is typically 20 to 30% too narrow, by our tests."], "caution": "Some of these results are doubtful; see the notes after them.", "values": {"net_doping_per_cm3": [1e+18, 1e+19, 1e+20, 1e+21], "seebeck_coefficient_microvolt_per_K": {"300 K": [-557, -361, -187, -60], "600 K": [-667, -469, -276, -105], "900 K": [-716, -518, -322, -136]}, "seebeck_coefficient_with_scattering_by_density_of_states_microvolt_per_K": {"300 K": [-464, -269, -99, -44], "600 K": [-585, -388, -202, -71], "900 K": [-652, -454, -261, -95]}, "seebeck_coefficient_by_axis_microvolt_per_K": {"a": {"300 K": [-557, -361, -186, -59], "600 K": [-666, -468, -275, -103], "900 K": [-715, -517, -320, -134]}, "c": {"300 K": [-557, -362, -191, -67], "600 K": [-674, -476, -284, -112], "900 K": [-724, -526, -329, -141]}}, "conductivity_over_relaxation_time_1e18_per_ohm_m_s": {"300 K": [0.07, 0.7, 6.5, 50], "600 K": [0.057, 0.57, 5.5, 47], "900 K": [0.05, 0.49, 4.9, 43]}, "conductivity_over_relaxation_time_by_axis_1e18_per_ohm_m_s": {"a": {"300 K": [0.09, 0.9, 8.4, 63], "600 K": [0.073, 0.73, 7.1, 59], "900 K": [0.063, 0.63, 6.2, 54]}, "c": {"300 K": [0.029, 0.29, 2.7, 23], "600 K": [0.025, 0.25, 2.4, 22], "900 K": [0.022, 0.22, 2.2, 20]}}, "fermi_level_above_the_conduction_band_bottom_eV": {"300 K": [-0.09, -0.03, 0.04, 0.17], "600 K": [-0.26, -0.14, -0.02, 0.16], "900 K": [-0.46, -0.28, -0.09, 0.13]}, "conductivity_mass_in_electron_masses": {"300 K": [0.4, 0.41, 0.43, 0.57], "600 K": [0.49, 0.49, 0.51, 0.6], "900 K": [0.57, 0.57, 0.58, 0.66]}, "seebeck_mass_in_electron_masses": {"300 K": [1.6, 1.7, 1.8, 2.0], "600 K": [1.9, 1.9, 2.0, 1.9], "900 K": [1.9, 1.9, 1.9, 1.8]}, "highest_power_factor_over_relaxation_time_1e10_W_per_m_K2_s": {"300 K": 26, "600 K": 59, "900 K": 83}, "doping_at_that_power_factor_per_cm3": {"300 K": 3e+20, "600 K": 5e+20, "900 K": 6e+20}, "seebeck_coefficient_at_that_power_factor_microvolt_per_K": {"300 K": -126, "600 K": -158, "900 K": -171}, "gap_of_these_bands_eV": 1.98}, "structure": {"cell": {"a": 4.004, "c": 31.35}, "sites": [["Pr", "6c", 0, 0, 0.1182], ["Zn", "6c", 0, 0, 0.304], ["P", "6c", 0, 0, 0.3847], ["O", "6c", 0, 0, 0.195]], "relaxed_in": "r²SCAN", "starting_structure": "a calculated one from the Materials Project"}, "ground_state": {"method": "r²SCAN", "program": "our DFT code", "energy_above_hull_meV_per_atom": 0, "magnetic_order_without_4f_moments": "none"}, "notes_on_the_results": {"notes": ["The bands are r²SCAN's, corrected by a fit to HSE06's own levels at 58 k-points. Near the edges the fit misses a point that is left out of it by about 2 meV, on average.", "The bands have a gap of 1.98 eV, against a gap of 1.49 eV in r²SCAN. The 4f electrons of Pr are held in the core. That leaves out their moments, which would scatter the carriers, and their levels, which may lie in the gap and trap them.", "Within 0.3 eV of their bottom, the conduction bands have minima at the zone-boundary point k = (0, 0.5, 1) (3 valleys), at the zone-boundary point k = (0, 0, 1.5) (one valley, 0.01 eV higher) and at a point near k = (0.31, 0.31, 0.04) (2 valleys, 0.07 eV higher). Here k is in the reciprocal axes of the conventional cell. Valleys with a barrier of under 15 meV between them count as one.", "These bands leave out spin–orbit coupling, which our DFT code can't give with the PAW files that we made to hold 4f in the core. It would change the coefficient wherever it splits or moves a band's edge. In VASP's r²SCAN, the bands have a gap of 1.47 eV with it, and a gap of 1.49 eV without.", "The remaining notes are on the crystal's structure and ground state.", "Learned potentials relaxed some other structures of this formula and put them higher, and DFT didn't calculate them, so one may still be lower."]}, "run_times": {"this_property": ["Our DFT code, r²SCAN single point with band energies, 7 runs (8 atoms, 100 k-points): from 7 s (bands at 11 k-points) to 16 s (bands at 128 k-points) on 4 vCPUs (AMD EPYC), summing to 72 s.", "Gaussian-process model of a hybrid's correction to the bands, 3 runs: 1 s each on 4 vCPUs (Intel Xeon), summing to 3 s.", "Our DFT code, HSE06 single point with band energies, 2 runs (8 atoms, 50 k-points, light settings): 2.0 min (bands at 20 k-points) and 2.8 min (bands at 28 k-points) on 16 vCPUs (AMD EPYC).", "BoltzTraP2, band interpolation and Boltzmann transport (8 atoms, 7 bands, 242 irreducible k-points): 15 s on 4 vCPUs (Intel Xeon).", "BoltzTraP2, band interpolation and search for valleys (8 atoms, 7 bands, 242 irreducible k-points): 13 s on 4 vCPUs (Intel Xeon).", "Together these used 85 vCPU-minutes."]}}